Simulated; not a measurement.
{"formula": "TaNb2Ru5", "space_group": "Pbam", "property": "relaxed structure and formation energy", "method": {"name": "r²SCAN", "program": "dft", "known_error": "On alloys and other crystals with few anions or none in our tests, it missed measured formation enthalpies by 0.05 eV per atom and volumes by 1.5% on average. Its competing phases and elements may have used any of our builds. Put on one zero, their energies agreed within 0.13 meV per atom in nine of ten, but about one magnetic run in fifty ended in another state."}, "notes": ["A learned potential took the relaxation's first steps, and DFT finished it. No distortion of lower symmetry was looked for, except any that an order of spins or orbitals brings, so the crystal may be unstable against one.", "The values with spin–orbit coupling rest on a further run, with no atom moved. All the others leave it out.", "The hull is built from a list of measured and predicted phases of these elements, in the same method. Most of those were relaxed by a learned potential and then loosely by DFT, which in a few left the potential's cell as it was.", "In our tests the cohesive energies of 22 transition metals missed by 0.4 eV per atom on average, and a compound carries its elements' errors in proportion.", "The states at the Fermi level are averaged over about 0.1 eV.", "A label such as Ru1 counts that element's sites, in the structure's order.", "The formation energy is relative to bcc Ta, bcc Nb and hcp Ru.", "Our list of phases has no other structure of this formula, so none was compared."], "structure": {"cell": {"a": 5.408, "b": 10.487, "c": 4.3}, "sites": [["Ta", "2a", 0, 0, 0], ["Nb", "4h", 0.1502, 0.3569, 0.5], ["Ru", "2c", 0, 0.5, 0], ["Ru", "4g", 0.127, 0.7636, 0], ["Ru", "4h", 0.1751, 0.1081, 0.5]], "relaxed_in": "r²SCAN", "before_relaxation": {"source": "a guess, made by putting other elements into another crystal's structure, and relaxing or resizing it with learned potentials", "space_group": "Pbam", "cell": {"a": 5.443, "b": 10.507, "c": 4.278}, "sites": [["Ta", "2a", 0, 0, 0], ["Nb", "4h", 0.148, 0.3575, 0.5], ["Ru", "2c", 0, 0.5, 0], ["Ru", "4g", 0.1301, 0.7635, 0], ["Ru", "4h", 0.1715, 0.1089, 0.5]]}}, "values": {"formation_energy_eV_per_atom": -0.332, "energy_above_hull_meV_per_atom": 0, "cohesive_energy_eV_per_atom": 6.87, "band_gap_eV": 0.0, "states_at_fermi_level_per_eV_per_atom": 0.36, "unenhanced_sommerfeld_coefficient_mJ_per_K2_per_mol_of_atoms": 0.84, "density_g_per_cm3": 11.87, "volume_Å3_per_atom": 15.24, "magnetic_order": "none", "formation_energy_with_spin_orbit_eV_per_atom": -0.334, "band_gap_with_spin_orbit_eV": 0.0, "states_at_fermi_level_with_spin_orbit_per_eV_per_atom": 0.36, "dimensions_of_bonding": 3, "is_polar": false, "nearest_neighbours_Å": {"Ta–Ru": 2.57, "Nb–Ru": 2.6}, "neighbours": {"Ta": "10 Ru (8 at 2.57 to 2.70 and 2 at 3.42 Å) and 4 Nb at 3.23 Å", "Nb": "10 Ru at 2.60 to 2.91 Å, 2 Ta at 3.23 Å and 3 Nb (1 at 3.41 and 2 at 3.51 Å)", "Ru1": "2 Ta at 2.70 Å, 4 Nb at 2.75 Å and 8 Ru (2 at 2.85, 4 at 3.00 and 2 at 3.20 Å)", "Ru2": "2 Ta at 2.57 and 3.42 Å, 4 Nb (2 at 2.65 and 2 at 2.91 Å) and 8 Ru at 2.72 to 3.20 Å", "Ru3": "4 Nb at 2.60 to 2.86 Å, 2 Ta at 2.61 Å and 7 Ru at 2.90 to 3.02 Å"}, "lowest_mixture_of_other_formulas": [{"formula": "Nb3Ru5", "space_group": "Pbam", "share_of_atoms": 0.667, "formation_energy_eV_per_atom": -0.292, "structure_is_from": "our own calculations"}, {"formula": "Ta3Ru5", "space_group": "Pbam", "share_of_atoms": 0.333, "formation_energy_eV_per_atom": -0.401, "structure_is_by_analogy": true}], "energy_above_that_mixture_meV_per_atom": -3}, "notes_on_the_results": {"notes": ["The relaxed crystal is itself among the listed phases, one built by analogy with a form of Nb₂Ru₅Ge.", "No lower state came from starting with parallel spins."]}, "run_times": {"relaxation_and_ground_state": ["The learned potential PET-MAD, first guess at the structure, which DFT may not use (16 atoms): 13 s on 4 vCPUs (AMD EPYC).", "r²SCAN single point, 2 runs (16 atoms): 16 s (140 k-points, light settings) and 33 s (48 k-points, spin-polarised) on 4 vCPUs.", "r²SCAN single point, 3 runs (16 atoms): from 11 s (140 k-points, spin-polarised, light settings) to 41 s (378 k-points) on 16 vCPUs, summing to 67 s.", "r²SCAN relaxation (16 atoms, 168 k-points, 5 steps): 14 s on 16 vCPUs (Intel Xeon).", "r²SCAN single point with band energies (16 atoms, 180 k-points, bands at 186 k-points): 23 s on 16 vCPUs (Intel Xeon).", "r²SCAN single point with density of states (16 atoms, 108 k-points, 864-point k-mesh for the density of states): 16 s on 16 vCPUs (AMD EPYC).", "r²SCAN+SOC single point with density of states (16 atoms, 108 k-points, 864-point k-mesh for the density of states): 68 s on 16 vCPUs (AMD EPYC).", "Together these used 54 vCPU-minutes."]}}